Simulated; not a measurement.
{"formula": "RbTl2ZnBr5", "space_group": "I4/mcm", "property": "spin–orbit splittings at the band edges", "method": {"name": "r²SCAN with spin–orbit coupling", "program": "dft", "known_error": "In our tests on 11 semiconductors with no atom heavier than tellurium, r²SCAN's split-off energies were typically 5% under the measured ones (in Carrier and Wei, arXiv:cond-mat/0403409), while its gaps are usually too narrow, and its spin splittings have had only one test against measurement (Sakano et al., arXiv:1205.3005)."}, "notes": ["The bands, and so the gap, were made self-consistent with spin–orbit coupling, with no atom moved.", "The crystal has an inversion, which with time reversal keeps every level twofold, so no band's spins are split.", "Coordinates of k are in the reciprocal axes of the conventional cell.", "The remaining notes are on the crystal's structure and ground state.", "Without spin–orbit coupling, the gap in r²SCAN+rVV10 of a halide of Tl or Pb is typically about 10% too narrow.", "With spin–orbit coupling a gap in r²SCAN+rVV10 is usually too narrow, so it needn't be nearer the real one than the gap without."], "structure": {"cell": {"a": 8.674, "c": 15.08}, "sites": [["Rb", "4a", 0, 0, 0.25], ["Tl", "8h", 0.1533, 0.6533, 0], ["Zn", "4b", 0, 0.5, 0.25], ["Br", "4c", 0, 0, 0], ["Br", "16l", 0.1543, 0.6543, 0.3482]], "relaxed_in": "r²SCAN+rVV10", "starting_structure": "a calculated one from the Alexandria database"}, "values": {"r²SCAN_gap_without_the_coupling_eV": 3.38, "r²SCAN_gap_with_the_coupling_eV": 3.05, "valence_top_at": "Γ", "conduction_bottom_at": "near k = (0.01, 0, 0.99)", "valence_spin_splitting_meV": 0, "valence_spin_splitting_coefficient_α_eV_Å": 0, "conduction_spin_splitting_meV": 0, "conduction_spin_splitting_coefficient_α_eV_Å": 0}, "ground_state": {"method": "r²SCAN+rVV10", "program": "dft", "energy_above_hull_meV_per_atom": 0, "magnetic_order": "none"}, "notes_on_the_results": {"notes": ["Without the coupling, neither edge is a threefold level that lies clear of the other bands, so no split-off energy is given."]}, "run_times": {"this_property": ["r²SCAN single point, 2 runs (18 atoms): 10 s (16 k-points) and 15 s (75 k-points) on 4 vCPUs (Intel Xeon).", "r²SCAN single point with band energies (18 atoms, 16 k-points, bands at 38 k-points): 14 s on 16 vCPUs (Intel Xeon).", "r²SCAN single point with band energies, 2 runs (18 atoms, 16 k-points): 10 s (bands at 7 k-points) and 18 s (bands at 15 k-points) on 4 vCPUs (Intel Xeon).", "r²SCAN+SOC single point with band energies (18 atoms, 16 k-points, with a search for the band edges over many further k-points): 44 s on 16 vCPUs (Intel Xeon).", "Together these used 19 vCPU-minutes."]}}